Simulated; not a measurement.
{"formula": "GdAu2In", "space_group": "Fm-3m", "property": "orbital make-up of the electronic states", "method": {"name": "r²SCAN, with Löwdin's projections of the states", "program": "our DFT code", "known_error": "In our tests on 61 crystals, our DFT code and VASP agreed within 0.05 eV on a centre and 1 point on a share nine times in ten, but another choice of orbitals often changes a share by 10 to 60% of itself, and typically moves a centre by 0.1 eV, or by 0.3 for an early metal's d and 0.7 for a metal's p."}, "notes": ["Our DFT code projects the states on free atoms' orbitals, made orthogonal by Löwdin's method, and our own script averages over energy, so counts and shares are approximate.", "A shell's centre is the mean energy of the middle 80% of its filled states, over all its element's atoms, and its marks are the means around their 10% and 90% points. Its count includes its share of the bonds, so a formally empty shell has one too.", "r²SCAN puts Gd's filled 4f states about 3 eV too high, and its empty ones too low.", "Energies are from the Fermi level, and states are counted down to −12 eV, or −17 for Gd 5d, In 5s and In 5p. A shell may have gaps between its marks, so its centre is a mean and needn't be a level. Weight in a distant band can pull a mark far out, and the centre too.", "Densities of states are of both spins, and are converged to about 5%, except beside narrow peaks and in dips. Those at the Fermi level are averaged over about 0.1 eV, so beside a steep edge they take in its tail.", "The rest of the states lies in shells that aren't named, such as most elements' outer s, or in no orbital, as between the atoms. Most metals' empty p shells aren't projected on, so their neighbours' counts and shares take in part of that weight.", "The d shell of Gd is wide enough to take in part of the neighbours' states, so its weight in the filled states and at the Fermi level can be too high.", "These states are calculated without spin–orbit coupling, which would split Au 5d, Gd 4f and In 5p.", "The remaining notes are on the crystal's structure and ground state.", "r²SCAN can choose the wrong magnetic order in a metal."], "caution": "The crystal's structure or ground state is in some doubt; see the notes after the results.", "structure": {"cell": {"a": 6.996}, "sites": [["Gd", "4a", 0, 0, 0], ["Au", "8c", 0.25, 0.25, 0.25], ["In", "4b", 0.5, 0.5, 0.5]], "relaxed_in": "r²SCAN", "starting_structure": "a measured one from the Crystallography Open Database"}, "values": {"filled_shells": {"Gd 5d": {"electrons_per_atom": 2.3, "centre_eV": -3.01, "lower_mark_eV": -6.3, "upper_mark_eV": -0.3}, "Gd 4f": {"electrons_per_atom": 7.1, "centre_eV": -5.55, "lower_mark_eV": -5.7, "upper_mark_eV": -5.2}, "Au 5d": {"electrons_per_atom": 9.6, "centre_eV": -4.77, "lower_mark_eV": -5.7, "upper_mark_eV": -3.7}, "In 5s": {"electrons_per_atom": 1.3, "centre_eV": -5.77, "lower_mark_eV": -8.0, "upper_mark_eV": -1.6}, "In 5p": {"electrons_per_atom": 2.4, "centre_eV": -3.0, "lower_mark_eV": -6.1, "upper_mark_eV": -0.4}}, "states_at_the_fermi_level_per_eV_per_atom": 0.41, "mean_states_per_eV_per_atom_in_ranges_from_the_fermi_level": {"−1.5 to 0 eV": 0.42, "−0.3 to 0 eV": 0.48, "0 to 0.3 eV": 0.34, "0 to 1.5 eV": 0.49}, "shares_at_the_fermi_level_percent": {"Gd 5d": 41, "In 5p": 31, "Au 5d": 10, "Gd 4f": 2, "In 5s": 2, "the rest": 13}, "states_at_the_fermi_level_per_eV_per_atom_of_its_element": {"Gd 5d": 0.68, "Gd 4f": 0.035, "Au 5d": 0.086, "In 5s": 0.03, "In 5p": 0.51}}, "ground_state": {"method": "r²SCAN", "program": "our DFT code", "energy_above_hull_meV_per_atom": 0, "magnetic_order": "antiferromagnetic", "kind_of_order_is_decided_in_this_method": false}, "notes_on_the_results": {"notes": ["Within 1.5 eV of the Fermi level the density of states, per eV and atom and averaged over about 0.1 eV, is highest (2.99) at the upper end of that range. Within 1.5 eV of the Fermi level it is lowest (0.28) at +0.50 eV.", "The remaining notes are on the crystal's structure and ground state.", "The magnetic order is undecided, since the lowest states are too close to rank with confidence."]}, "run_times": {"this_property": ["Our DFT code, r²SCAN single point with density of states (8 atoms, 9×9×9 k-mesh, 16×16×16 k-mesh for the density of states, spin-polarised): 58 s on 16 vCPUs (AMD EPYC)."]}}